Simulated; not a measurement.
{"material": "Cu₃Au(111) on C(0001) (graphite structure)", "family": "metal films on covalent crystals", "design": {"metal": "Cu3Au(111)", "substrate": "graphite(0001)"}, "interface": "Cu₃Au(111) on C(0001) (graphite structure)", "metal_structure": "L1₂", "model": "A clean film on a clean face, at 0 K. It is strained to a common cell with at least six of its atoms to a layer, and never to a smaller one or a multiple of that, even where the two lattices match, so it usually meets the face at many different sites. The work of adhesion is the work to part them, or twice the metal's surface energy if that is less. The contact angle follows from it by the Young–Dupré equation.", "method": "r²SCAN+rVV10 with PAW at 450 eV, in the DFT code. The learned potential PET-MAD searched for the face's reconstruction and the film's placing, and DFT relaxed the lowest that it found, with the ceramic's lower half held and the film's outer layers rigid. There is no dipole correction. The ceramic's surface energy is for a slab 50 Å thick, with four times the layers of the one under the film and all its atoms free, by r²SCAN+rVV10, with its own PAW datasets and a smooth cutoff centred on 450 eV, with a dipole correction and 0.05 eV of smearing. A slab half as thick gives the same within 1%. Each material's crystal, the ceramic's surface energy, the metal's and an insulator's band edges were calculated once beforehand, and aren't among this design's timed runs. The crystals and edges are from the DFT code, and a surface energy whose method isn't given above is from the DFT code.", "check_against_measurements": {"summary": "This method failed its check. The work of adhesion was compared with published wetting, mostly read at second hand. Nearly all is of liquid drops, whose works were divided by 0.78, the median ratio of the liquids' measured tensions to the calculated surface energies. On 27 pairs, changes were 0.65 J/m² off, where 0.45 was allowed and predicting none gives 0.61, and the values were 0.7 J/m² too high on average, perhaps because the measured faces were oxidised. Changes of metal on one crystal were 0.44 off, against 0.70, and changes of crystal 0.92, against 0.36. The angle was not scored, and the height and the barrier are unchecked. Only six of the listed crystals were compared, and no film of Sb, Bi or a compound.", "properties": {}}, "known_limit": "The work to part is the strained film's, while the metal's surface energy is the unstrained one. The contact angle, the cap on the work of adhesion and any interface energy therefore mix the two, and may be biased where the strain changes the film's area by over 5%, as it does in this cell. The size of that bias wasn't calculated.", "warnings": ["The film is perfectly ordered, and none of its elements is let gather at a face. Its contact angle is only formal."], "caution": "Some of these results are doubtful; see the notes after them.", "work_of_adhesion_J_per_m2": 0.47, "work_to_part_J_per_m2": 0.47, "work_to_part_before_sides_relax_J_per_m2": 0.48, "work_to_part_by_PET_MAD_J_per_m2": -0.01, "given_back_as_sides_relax_J_per_m2": {"film": 0.0, "ceramic": 0.01}, "contact_angle_degrees": 135, "metal_surface_energy_J_per_m2": 1.63, "ceramic_surface_energy_mean_of_both_faces_J_per_m2": 0.22, "first_layer_above_highest_ceramic_atom_angstrom": 3.53, "first_layer_to_nearest_ceramic_atom": {"Au–C": {"least_angstrom": 3.46, "mean_angstrom": 3.53, "film_atoms": 3, "film_atoms_near_the_least": 3, "near_means_within_angstrom": 0.35}, "Cu–C": {"least_angstrom": 3.6, "mean_angstrom": 3.62, "film_atoms": 9, "film_atoms_near_the_least": 9, "near_means_within_angstrom": 0.35}}, "in_the_top_angstrom_of_a_cell_of_the_bare_face": "2 C", "area_angstrom2": 67.9, "film_principal_strains": [-0.0275, -0.0275], "angle_as_laid_between_film_shortest_in_plane_bond_and_face_shortest_repeat_degrees": 16.1, "k_mesh": [3, 3, 1], "crystals": ["Cu₃Au is indexed in Pm-3m, with a = 3.716 Å, as DFT relaxed it. It started from the Crystallography Open Database's entry 9013496, which PET-MAD relaxed first."], "structure_relaxed_by_PET_MAD": {"cell_angstrom": [[-8.593, 2.126, 0.0], [2.455, -8.505, 0.0], [0.0, 0.0, 31.935]], "elements": ["C", "C", "C", "C", "C", "C", "C", "C", "C", "C", "C", "C", "C", "C", "C", "C", "C", "C", "C", "C", "C", "C", "C", "C", "C", "C", "C", "C", "C", "C", "C", "C", "C", "C", "C", "C", "C", "C", "C", "C", "C", "C", "C", "C", "C", "C", "C", "C", "C", "C", "C", "C", "C", "C", "C", "C", "C", "C", "C", "C", "C", "C", "C", "C", "C", "C", "C", "C", "C", "C", "C", "C", "C", "C", "C", "C", "C", "C", "C", "C", "C", "C", "C", "C", "C", "C", "C", "C", "C", "C", "C", "C", "C", "C", "C", "C", "C", "C", "C", "C", "C", "C", "C", "C", "Cu", "Cu", "Cu", "Cu", "Cu", "Cu", "Cu", "Cu", "Cu", "Au", "Au", "Au", "Cu", "Cu", "Cu", "Cu", "Cu", "Cu", "Cu", "Cu", "Cu", "Au", "Au", "Au", "Cu", "Cu", "Cu", "Cu", "Cu", "Cu", "Cu", "Cu", "Cu", "Au", "Au", "Au", "Cu", "Cu", "Cu", "Cu", "Cu", "Cu", "Cu", "Cu", "Cu", "Au", "Au", "Au"], "positions_angstrom": [[-3.719, -6.396, 5.5], [-4.947, -4.269, 5.5], [-6.174, -2.143, 5.5], [-7.402, -0.017, 5.5], [-1.264, -6.396, 5.5], [-2.492, -4.269, 5.5], [-3.719, -2.143, 5.5], [-4.947, -0.017, 5.5], [1.191, -6.396, 5.5], [-0.037, -4.269, 5.5], [-1.264, -2.143, 5.5], [-2.492, -0.017, 5.5], [-0.037, -0.017, 5.5], [-2.492, -5.687, 5.5], [-3.719, -3.561, 5.5], [-4.947, -1.434, 5.5], [-6.174, 0.692, 5.5], [-0.037, -5.687, 5.5], [-1.264, -3.561, 5.5], [-2.492, -1.434, 5.5], [-3.719, 0.692, 5.5], [-6.174, -3.561, 5.5], [-7.402, -1.434, 5.5], [-0.037, -1.434, 5.5], [1.191, -7.813, 5.5], [-4.947, -5.687, 5.5], [-3.683, -6.378, 9.065], [-4.91, -4.252, 9.065], [-6.138, -2.126, 9.065], [-7.365, 0.0, 9.065], [-1.228, -6.378, 9.065], [-2.455, -4.252, 9.065], [-3.683, -2.126, 9.065], [-4.91, 0.0, 9.065], [1.228, -6.378, 9.065], [0.0, -4.252, 9.065], [-1.228, -2.126, 9.065], [-2.455, 0.0, 9.065], [0.0, 0.0, 9.065], [-3.683, -4.961, 9.065], [-4.91, -2.835, 9.065], [-6.138, -0.709, 9.065], [-7.365, 1.418, 9.065], [-1.228, -4.961, 9.065], [-2.455, -2.835, 9.065], [-3.683, -0.709, 9.065], [-2.455, -7.087, 9.065], [1.228, -4.961, 9.065], [0.0, -2.835, 9.065], [-1.228, -0.709, 9.065], [-0.0, -7.087, 9.065], [-6.138, -4.961, 9.065], [-3.676, -6.389, 12.762], [-4.903, -4.263, 12.762], [-6.131, -2.136, 12.761], [-7.358, -0.01, 12.759], [-1.22, -6.389, 12.762], [-2.448, -4.263, 12.762], [-3.676, -2.136, 12.76], [-4.903, -0.01, 12.762], [1.235, -6.389, 12.763], [0.007, -4.263, 12.76], [-1.22, -2.136, 12.758], [-2.448, -0.01, 12.761], [0.007, -0.01, 12.759], [-2.448, -5.68, 12.763], [-3.676, -3.554, 12.762], [-4.903, -1.428, 12.762], [-6.131, 0.698, 12.76], [0.007, -5.68, 12.763], [-1.221, -3.554, 12.759], [-2.448, -1.428, 12.76], [-3.676, 0.698, 12.763], [-6.131, -3.554, 12.762], [-7.358, -1.428, 12.76], [0.007, -1.428, 12.758], [1.234, -7.806, 12.76], [-4.903, -5.68, 12.761], [-3.642, -6.38, 16.433], [-4.87, -4.254, 16.435], [-6.098, -2.127, 16.434], [-7.325, -0.001, 16.436], [-1.187, -6.38, 16.426], [-2.414, -4.254, 16.436], [-3.642, -2.128, 16.436], [-4.87, -0.002, 16.435], [1.268, -6.38, 16.436], [0.04, -4.254, 16.433], [-1.187, -2.128, 16.436], [-2.415, -0.002, 16.434], [-6.098, -6.38, 16.435], [-3.642, -4.963, 16.435], [-4.87, -2.836, 16.43], [-6.098, -0.71, 16.436], [-7.325, 1.416, 16.434], [-1.187, -4.962, 16.431], [-2.414, -2.837, 16.437], [-3.642, -0.711, 16.434], [-2.415, -7.089, 16.431], [1.268, -4.962, 16.434], [0.04, -2.836, 16.435], [-1.187, -0.71, 16.434], [0.041, -7.089, 16.432], [-6.097, -4.963, 16.436], [-11.775, -2.437, 19.89], [-8.096, -5.987, 19.906], [-6.87, -1.028, 19.901], [-5.594, -5.264, 19.902], [-12.966, 1.825, 19.892], [-9.279, -1.72, 19.905], [-3.787, -7.004, 19.903], [-11.153, 0.084, 19.899], [-7.47, -3.467, 19.893], [-5.009, -2.776, 19.791], [-9.919, -4.194, 19.788], [-8.689, 0.766, 19.785], [-12.58, 0.414, 22.067], [-8.899, -3.131, 22.069], [-5.217, -6.676, 22.07], [-6.439, -2.418, 22.068], [-11.349, -3.836, 22.066], [-10.119, 1.125, 22.07], [-4.6, -4.186, 22.067], [-9.51, -5.602, 22.068], [-8.284, -0.64, 22.071], [-5.825, 0.062, 22.098], [-10.737, -1.356, 22.098], [-7.053, -4.898, 22.099], [-6.031, -3.831, 24.29], [-10.942, -5.248, 24.29], [-9.714, -0.287, 24.29], [-12.169, -0.996, 24.29], [-8.486, -4.54, 24.29], [-7.259, 0.421, 24.29], [-5.418, -1.35, 24.29], [-10.328, -2.768, 24.29], [-6.645, -6.312, 24.29], [-4.19, -5.603, 24.29], [-11.555, 1.484, 24.29], [-7.873, -2.059, 24.29], [-11.76, -2.414, 26.435], [-8.077, -5.957, 26.435], [-6.85, -0.996, 26.435], [-5.622, -5.248, 26.435], [-12.987, 1.839, 26.435], [-9.305, -1.705, 26.435], [-3.781, -7.02, 26.435], [-11.146, 0.067, 26.435], [-7.463, -3.477, 26.435], [-5.008, -2.768, 26.435], [-9.918, -4.185, 26.435], [-8.691, 0.776, 26.435]]}, "structure_relaxed_by_DFT": {"cell_angstrom": [[-8.593, 2.126, 0.0], [2.455, -8.505, 0.0], [0.0, 0.0, 31.935]], "elements": ["C", "C", "C", "C", "C", "C", "C", "C", "C", "C", "C", "C", "C", "C", "C", "C", "C", "C", "C", "C", "C", "C", "C", "C", "C", "C", "C", "C", "C", "C", "C", "C", "C", "C", "C", "C", "C", "C", "C", "C", "C", "C", "C", "C", "C", "C", "C", "C", "C", "C", "C", "C", "C", "C", "C", "C", "C", "C", "C", "C", "C", "C", "C", "C", "C", "C", "C", "C", "C", "C", "C", "C", "C", "C", "C", "C", "C", "C", "C", "C", "C", "C", "C", "C", "C", "C", "C", "C", "C", "C", "C", "C", "C", "C", "C", "C", "C", "C", "C", "C", "C", "C", "C", "C", "Cu", "Cu", "Cu", "Cu", "Cu", "Cu", "Cu", "Cu", "Cu", "Au", "Au", "Au", "Cu", "Cu", "Cu", "Cu", "Cu", "Cu", "Cu", "Cu", "Cu", "Au", "Au", "Au", "Cu", "Cu", "Cu", "Cu", "Cu", "Cu", "Cu", "Cu", "Cu", "Au", "Au", "Au", "Cu", "Cu", "Cu", "Cu", "Cu", "Cu", "Cu", "Cu", "Cu", "Au", "Au", "Au"], "positions_angstrom": [[-3.719, -6.396, 5.5], [-4.947, -4.269, 5.5], [-6.174, -2.143, 5.5], [-7.402, -0.017, 5.5], [-1.264, -6.396, 5.5], [-2.492, -4.269, 5.5], [-3.719, -2.143, 5.5], [-4.947, -0.017, 5.5], [1.191, -6.396, 5.5], [-0.037, -4.269, 5.5], [-1.264, -2.143, 5.5], [-2.492, -0.017, 5.5], [-0.037, -0.017, 5.5], [-2.492, -5.687, 5.5], [-3.719, -3.561, 5.5], [-4.947, -1.434, 5.5], [-6.174, 0.692, 5.5], [-0.037, -5.687, 5.5], [-1.264, -3.561, 5.5], [-2.492, -1.434, 5.5], [-3.719, 0.692, 5.5], [-6.174, -3.561, 5.5], [-7.402, -1.434, 5.5], [-0.037, -1.434, 5.5], [1.191, -7.813, 5.5], [-4.947, -5.687, 5.5], [-3.683, -6.378, 9.065], [-4.91, -4.252, 9.065], [-6.138, -2.126, 9.065], [-7.365, 0.0, 9.065], [-1.228, -6.378, 9.065], [-2.455, -4.252, 9.065], [-3.683, -2.126, 9.065], [-4.91, 0.0, 9.065], [1.228, -6.378, 9.065], [0.0, -4.252, 9.065], [-1.228, -2.126, 9.065], [-2.455, 0.0, 9.065], [0.0, 0.0, 9.065], [-3.683, -4.961, 9.065], [-4.91, -2.835, 9.065], [-6.138, -0.709, 9.065], [-7.365, 1.418, 9.065], [-1.228, -4.961, 9.065], [-2.455, -2.835, 9.065], [-3.683, -0.709, 9.065], [-2.455, -7.087, 9.065], [1.228, -4.961, 9.065], [0.0, -2.835, 9.065], [-1.228, -0.709, 9.065], [0.0, -7.087, 9.065], [-6.138, -4.961, 9.065], [-3.667, -6.384, 12.518], [-4.894, -4.257, 12.518], [-6.122, -2.131, 12.518], [-7.35, -0.005, 12.518], [-1.212, -6.384, 12.518], [-2.439, -4.257, 12.518], [-3.667, -2.131, 12.518], [-4.894, -0.005, 12.518], [1.243, -6.384, 12.518], [0.016, -4.257, 12.518], [-1.212, -2.131, 12.518], [-2.439, -0.005, 12.518], [0.016, -0.005, 12.518], [-2.439, -5.675, 12.518], [-3.667, -3.549, 12.518], [-4.894, -1.422, 12.518], [-6.122, 0.704, 12.518], [0.016, -5.675, 12.518], [-1.212, -3.549, 12.518], [-2.439, -1.422, 12.518], [-3.667, 0.704, 12.518], [-6.122, -3.549, 12.518], [-7.35, -1.422, 12.518], [0.016, -1.422, 12.517], [1.243, -7.801, 12.518], [-4.894, -5.675, 12.518], [-3.65, -6.383, 15.965], [-4.877, -4.256, 15.966], [-6.105, -2.13, 15.965], [-7.332, -0.004, 15.96], [-1.195, -6.382, 15.967], [-2.422, -4.256, 15.968], [-3.65, -2.13, 15.966], [-4.877, -0.004, 15.968], [1.261, -6.382, 15.969], [0.033, -4.256, 15.964], [-1.195, -2.13, 15.96], [-2.422, -0.004, 15.965], [-6.105, -6.382, 15.96], [-3.65, -4.965, 15.968], [-4.877, -2.839, 15.966], [-6.105, -0.713, 15.966], [-7.332, 1.414, 15.96], [-1.195, -4.964, 15.966], [-2.422, -2.838, 15.966], [-3.65, -0.712, 15.968], [-2.422, -7.091, 15.966], [1.26, -4.965, 15.968], [0.033, -2.839, 15.96], [-1.194, -0.712, 15.96], [0.033, -7.091, 15.967], [-6.104, -4.965, 15.967], [-11.779, -2.437, 19.517], [-8.098, -5.982, 19.52], [-6.868, -1.019, 19.52], [-5.597, -5.259, 19.519], [-12.962, 1.828, 19.517], [-9.277, -1.716, 19.522], [-3.789, -6.997, 19.52], [-11.154, 0.088, 19.52], [-7.471, -3.455, 19.517], [-5.009, -2.772, 19.42], [-9.919, -4.189, 19.419], [-8.692, 0.772, 19.425], [-12.581, 0.415, 21.675], [-8.898, -3.129, 21.675], [-5.215, -6.672, 21.676], [-6.438, -2.418, 21.674], [-11.348, -3.836, 21.674], [-10.121, 1.126, 21.677], [-4.6, -4.186, 21.674], [-9.511, -5.604, 21.675], [-8.283, -0.643, 21.677], [-5.827, 0.063, 21.697], [-10.738, -1.355, 21.697], [-7.055, -4.898, 21.696], [-6.032, -3.835, 23.873], [-10.942, -5.252, 23.873], [-9.714, -0.291, 23.873], [-12.169, -1.0, 23.873], [-8.487, -4.544, 23.873], [-7.259, 0.418, 23.873], [-5.418, -1.354, 23.873], [-10.328, -2.772, 23.873], [-6.645, -6.315, 23.873], [-4.19, -5.607, 23.873], [-11.556, 1.481, 23.873], [-7.873, -2.063, 23.873], [-11.76, -2.417, 26.019], [-8.077, -5.961, 26.019], [-6.85, -1.0, 26.019], [-5.622, -5.252, 26.019], [-12.988, 1.835, 26.019], [-9.305, -1.709, 26.019], [-3.781, -7.024, 26.019], [-11.146, 0.063, 26.019], [-7.464, -3.48, 26.019], [-5.008, -2.772, 26.019], [-9.919, -4.189, 26.019], [-8.691, 0.772, 26.019]]}, "notes_on_the_results": {"warnings": ["The film lies on a thinner slab than the surface energy is for, and wasn't tried on a thicker one.", "PET-MAD has no long-range dispersion, and widens the gaps between this crystal's layers. The lowest is held 6% too wide. DFT may have stopped before the upper ones closed, so a rise of the whole top layer isn't the film's doing, and the work to part may be a little low.", "The film lies far from the ceramic, and its relaxation tested each atom's force but not the net pull on the film. So it may lie a little high, which would make the work to part a little low."]}, "run_times": ["search of a film's placings with PET-MAD (152 atoms): 134 s on 16 vCPUs (Intel Xeon).", "r²SCAN+rVV10 relaxation of a slab, 5 runs (48 to 152 atoms): 50 to 602 s each on 16 vCPUs (AMD EPYC, Intel Xeon)."]}